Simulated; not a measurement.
{"formula": "BaCaGa2Si2", "space_group": "P6_3/mmc", "property": "Bader charges", "method": {"name": "r²SCAN, with Bader's analysis of the density", "program": "our DFT code", "known_error": "In our tests on over 100 crystals, our DFT code's and VASP's mean charges of an element differed by 0.01 e in the median, and by about 0.3 e at most, in perchlorates, where our DFT code's match a calculation with all the electrons."}, "notes": ["A Bader charge is not an oxidation state: in a salt it's usually smaller, and in an alloy it also counts how the atoms share the space.", "Our own script averages the atoms' charges, and gives any maximum of the density on a bond between two like atoms of a non-metal or metalloid to those atoms.", "Electrons between the atoms, as in an electride, count as an atom's unless the density has a maximum there."], "values": {"mean_charges_e": {"Ba": 1.16, "Ca": 1.37, "Ga": -0.43, "Si": -0.84}, "mean_basin_volumes_Å3": {"Ba": 28.5, "Ca": 14.4, "Ga": 23.3, "Si": 27.2}}, "structure": {"cell": {"a": 4.173, "c": 19.072}, "sites": [["Ba", "2a", 0, 0, 0], ["Ca", "2b", 0, 0, 0.25], ["Ga", "4f", "1/3", "2/3", 0.1473], ["Si", "4f", "1/3", "2/3", 0.6278]], "relaxed_in": "r²SCAN", "starting_structure": "a calculated one from the Open Quantum Materials Database"}, "ground_state": {"method": "r²SCAN", "program": "our DFT code", "energy_above_hull_meV_per_atom": 1, "magnetic_order": "none"}, "run_times": {"this_property": ["Our DFT code, r²SCAN single point with Bader charges (12 atoms, 432 k-points): 25 s on 4 vCPUs (AMD EPYC)."]}}